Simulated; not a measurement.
{"formula": "VNi5", "space_group": "Cmmm", "property": "magnetic ground state among collinear orders", "method": {"name": "r²SCAN", "program": "dft", "known_error": "On metals of V to Ni other than oxides and halides in our tests, it told rightly whether a magnet has a net moment or is an antiferromagnet in 82 of 96, made strong magnets' net moments 14% too large on average, and gave moments to 13 of 22 that have no magnetic order. Its competing phases and elements may have used any of our builds. Put on one zero, their energies agreed within 0.13 meV per atom in nine of ten, but about one magnetic run in fifty ended in another state."}, "notes": ["The moments are spins alone, and a site's is that within a sphere whose radius is about 0.4 of its atom's shortest bond.", "A label such as Ni1 counts that element's sites, in the structure's order.", "Moments that are too large can reverse the polarisation's sign, as they do in iron.", "In our tests r²SCAN made most magnetic metals' net moments too large, a few by over half. A weak moment can be several times too large, and even a large one may not be real."], "caution": "Some of these results are doubtful; see the notes after them.", "values": {"magnetic_order": "ferromagnetic", "kind_of_order_is_decided_in_this_method": false, "net_moment_μB_per_formula_unit": 0.41, "magnetisation_T": 0.075, "site_moments_μB": {"V": -0.08, "Ni1": 0.06, "Ni2": 0.12, "Ni3": 0.13}, "spin_polarisation_at_fermi_level_percent": -17}, "structure": {"cell": {"a": 3.492, "b": 10.427, "c": 3.529}, "sites": [["V", "2a", 0, 0, 0], ["Ni", "2c", 0.5, 0, 0.5], ["Ni", "4i", 0, 0.337, 0], ["Ni", "4j", 0, 0.1669, 0.5]], "relaxed_in": "r²SCAN", "starting_structure": "a calculated one from the Alexandria database"}, "ground_state": {"method": "r²SCAN", "program": "dft", "energy_above_hull_meV_per_atom": 23}, "notes_on_the_results": {"notes": ["The polarisation is averaged over about 0.1 eV, and is negative since it favours the minority spin.", "The magnetic order is undecided, since the lowest states are too close to rank with confidence. One of them has no moments, and the values are for another. DFT often gives a metal weak moments that the real one lacks, so this one's may not be real.", "This is the lowest state found from ten collinear starts. With the two compared states relaxed and with the full k-points, the best other state, which has no moments, lies 0.1 meV per magnetic atom higher. The atoms that count as magnetic here are all of the V and 4/5 of the Ni."]}}